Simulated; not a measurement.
{"material": "In₀.₃₁₂₅Al₀.₆₈₇₅P/ZnSe on GaAs(110)", "family": "junctions between semiconductors of different families", "design": {"substrate": "GaAs", "face": "110", "first": "In0.3125Al0.6875P", "second": "ZnSe"}, "junction": "In₀.₃₁₂₅Al₀.₆₈₇₅P/ZnSe on GaAs(110)", "substrate": "GaAs", "face": "110", "method": "VASP. Each layer is strained to the substrate's lattice and relaxed in r²SCAN+rVV10. Its band edges are HSE06's, plus the shift that spin–orbit coupling gives the valence edge in r²SCAN. A superlattice of the two, relaxed in r²SCAN, lines them up. An alloy's conduction edge is the centre of its lowest unfolded valley. Its valence edge comes from the centre of its cell's three top levels, split again by the standard three-band formula, with its parents' calculated splitting under this strain and the cell's own strength of spin–orbit coupling.", "check_against_measurements": {"summary": "Against 14 measured junctions between families, the barrier for holes missed by 0.38 eV on average and by up to 0.75. Ten have germanium or its tin alloy as one side, six of them from one laboratory, and all ten steps came out too large in size. Only two join a III–V to a II–VI, and both came out about 0.2 eV too small. The other two, with silicon and copper chloride, came out 0.6 eV too small, and silicon-rich layers were left out of these rules after that was seen. Ten were measured on (001), where the offset depends on the interface's make-up, and all were calculated on (110). Barriers for electrons missed by 0.34 on average, their changes were no better than predicting none, and the gaps weren't scored.", "properties": {"barrier for holes": {"bar": "missed, with values 0.38 eV off on average against a bar of 0.34, though its error in a change is 0.17 where predicting no change has 0.49", "least_change_taken_as_resolved": "0.65 eV"}}, "failed": {"barrier for electrons": "an error in a change of 0.34 eV, against a bar of 0.17 and 0.33 for predicting no change"}}, "limits": "The atoms are at rest and the interfaces abrupt. Each layer is taken as coherent and uniform, whether or not it could be grown so. This method's gaps are mostly too small, by up to about 0.3 eV in cubic III–V compounds, 0.5 in cubic II–VI ones and 0.9 in ZnO, so it can close a narrow gap that is really open. Real interfaces between families mix and dope each other, which is left out. Against the centre of the top levels in cells of 256 atoms, in r²SCAN without spin–orbit coupling, an alloy's valence edge was mostly within 0.04 eV, but up to 0.12 too low in alloys of very unlike anions, whose highest, partly localised level lay up to 0.18 above it. The small cell also mixes the valleys, so the conduction edge can lie 0.3 eV above the cell's lowest level, and is then uncertain by about 0.1.", "definition": "A barrier is the step in energy that a carrier meets in passing from the first layer into the second, as the mean of the superlattice's two interfaces. For electrons it is the second layer's conduction edge less the first's, and for holes the first layer's valence edge less the second's.", "barriers_eV": {"HSE06": {"electrons": -0.057, "holes": 0.317}, "HSE06 with spin–orbit coupling": {"electrons": -0.057, "holes": 0.203}}, "alignment_as_calculated": "of type II, with electrons in the second layer and holes in the first, whose edges lie 2.11 eV apart, though its smaller barrier is near enough to zero for the method's error to change the type", "first_layer": {"material": "In0.3125Al0.6875P", "cell": "one special quasirandom structure of 32 atoms", "unstrained_a_by_Vegards_law_A": 5.595, "mean_strain_in_plane_percent": 1.0, "strain_along_growth_axis_percent": -0.77, "mean_tensile_stress_in_plane_GPa": 1.9, "mean_bond_lengths_A": {"Al–P": 2.39, "In–P": 2.532}, "band_gap_eV": {"HSE06": 2.18, "HSE06 with spin–orbit coupling": 2.172}, "HSE06_valleys_above_conduction_edge_eV": {"X": [0.03, 0.03, 0.0], "Δ": [0.15, 0.15, 0.12], "L": [0.69, 0.66, 0.82, 0.81], "Γ": [0.73]}, "splitting_of_top_two_valence_bands_from_its_parents_under_this_strain_eV": 0.095, "small_cells_own_highest_level_above_the_valence_edge_eV": 0.037, "structure_before_relaxing": {"cell_A": [[7.992, 0.0, 0.0], [0.0, 11.302, 0.0], [0.0, 0.0, 7.865]], "symbols": ["In", "P", "Al", "P", "In", "P", "In", "P", "Al", "P", "In", "P", "Al", "P", "Al", "P", "In", "P", "Al", "P", "Al", "P", "Al", "P", "Al", "P", "Al", "P", "Al", "P", "Al", "P"], "positions_A": [[0.0, 0.0, 0.983], [0.0, 1.413, 2.95], [1.998, 2.826, 2.95], [1.998, 4.238, 0.983], [0.0, 0.0, 4.916], [0.0, 1.413, 6.882], [1.998, 2.826, 6.882], [1.998, 4.238, 4.916], [0.0, 5.651, 0.983], [0.0, 7.064, 2.95], [1.998, 8.476, 2.95], [1.998, 9.889, 0.983], [0.0, 5.651, 4.916], [0.0, 7.064, 6.882], [1.998, 8.476, 6.882], [1.998, 9.889, 4.916], [3.996, 0.0, 0.983], [3.996, 1.413, 2.95], [5.994, 2.826, 2.95], [5.994, 4.238, 0.983], [3.996, 0.0, 4.916], [3.996, 1.413, 6.882], [5.994, 2.826, 6.882], [5.994, 4.238, 4.916], [3.996, 5.651, 0.983], [3.996, 7.064, 2.95], [5.994, 8.476, 2.95], [5.994, 9.889, 0.983], [3.996, 5.651, 4.916], [3.996, 7.064, 6.882], [5.994, 8.476, 6.882], [5.994, 9.889, 4.916]]}, "structure_after_relaxing": {"cell_A": [[7.992, 0.0, 0.0], [0.0, 11.302, 0.0], [0.0, 0.0, 7.852]], "symbols": ["In", "P", "Al", "P", "In", "P", "In", "P", "Al", "P", "In", "P", "Al", "P", "Al", "P", "In", "P", "Al", "P", "Al", "P", "Al", "P", "Al", "P", "Al", "P", "Al", "P", "Al", "P"], "positions_A": [[-0.036, -0.01, 0.992], [0.004, 1.604, 2.946], [2.015, 2.905, 2.959], [2.006, 4.36, 1.076], [-0.032, -0.013, 4.899], [-0.107, 1.532, 6.872], [2.021, 2.892, 6.857], [2.0, 4.381, 4.812], [-0.032, 5.646, 0.978], [-0.11, 6.979, 2.955], [2.013, 8.387, 2.965], [1.995, 9.804, 0.886], [-0.03, 5.645, 4.91], [0.0, 7.045, 6.855], [2.013, 8.402, 6.849], [2.099, 9.897, 5.002], [4.029, -0.009, 0.989], [3.996, 1.512, 3.041], [5.98, 2.893, 2.96], [5.979, 4.251, 0.97], [4.028, -0.003, 4.903], [4.11, 1.441, 6.774], [5.977, 2.891, 6.857], [5.992, 4.271, 4.92], [4.023, 5.642, 0.977], [4.107, 6.956, 2.945], [5.979, 8.391, 2.962], [5.993, 9.692, 0.991], [4.025, 5.643, 4.91], [3.994, 7.023, 6.867], [5.978, 8.391, 6.851], [5.893, 9.786, 4.895]]}}, "second_layer": {"material": "ZnSe", "cell": "four atoms", "unstrained_a_by_Vegards_law_A": 5.647, "mean_strain_in_plane_percent": 0.07, "strain_along_growth_axis_percent": -0.04, "mean_tensile_stress_in_plane_GPa": 0.1, "mean_bond_lengths_A": {"Zn–Se": 2.446}, "band_gap_eV": {"HSE06": 2.44, "HSE06 with spin–orbit coupling": 2.318}, "HSE06_valleys_above_conduction_edge_eV": {"Γ": [-0.0], "L": [1.22, 1.22, 1.23, 1.23], "X": [1.39, 1.39, 1.39], "Δ": [1.51, 1.51, 1.51]}, "r2SCAN_splitting_of_top_two_valence_bands_eV": 0.003, "structure_before_relaxing": {"cell_A": [[3.996, 0.0, 0.0], [0.0, 5.651, 0.0], [0.0, 0.0, 3.991]], "symbols": ["Zn", "Se", "Zn", "Se"], "positions_A": [[0.0, 0.0, 0.998], [0.0, 1.413, 2.994], [1.998, 2.826, 2.994], [1.998, 4.238, 0.998]]}, "structure_after_relaxing": {"cell_A": [[3.996, 0.0, 0.0], [0.0, 5.651, 0.0], [0.0, 0.0, 3.991]], "symbols": ["Zn", "Se", "Zn", "Se"], "positions_A": [[0.0, 0.0, 0.998], [0.0, 1.413, 2.994], [1.998, 2.826, 2.994], [1.998, 4.238, 0.998]]}}, "superlattice_before_relaxing": {"cell_A": [[7.992, 0.0, 0.0], [0.0, 11.302, 0.0], [0.0, 0.0, 31.668]], "symbols": ["In", "P", "Al", "P", "In", "P", "In", "P", "Al", "P", "In", "P", "Al", "P", "Al", "P", "In", "P", "Al", "P", "Al", "P", "Al", "P", "Al", "P", "Al", "P", "Al", "P", "Al", "P", "In", "P", "Al", "P", "In", "P", "In", "P", "Al", "P", "In", "P", "Al", "P", "Al", "P", "In", "P", "Al", "P", "Al", "P", "Al", "P", "Al", "P", "Al", "P", "Al", "P", "Al", "P", "Zn", "Se", "Zn", "Se", "Zn", "Se", "Zn", "Se", "Zn", "Se", "Zn", "Se", "Zn", "Se", "Zn", "Se", "Zn", "Se", "Zn", "Se", "Zn", "Se", "Zn", "Se", "Zn", "Se", "Zn", "Se", "Zn", "Se", "Zn", "Se", "Zn", "Se", "Zn", "Se", "Zn", "Se", "Zn", "Se", "Zn", "Se", "Zn", "Se", "Zn", "Se", "Zn", "Se", "Zn", "Se", "Zn", "Se", "Zn", "Se", "Zn", "Se", "Zn", "Se", "Zn", "Se", "Zn", "Se", "Zn", "Se"], "positions_A": [[7.956, 11.292, 0.992], [0.004, 1.604, 2.946], [2.015, 2.905, 2.959], [2.006, 4.36, 1.076], [7.96, 11.289, 4.899], [7.885, 1.532, 6.872], [2.021, 2.892, 6.857], [2.0, 4.381, 4.812], [7.959, 5.646, 0.978], [7.882, 6.979, 2.955], [2.013, 8.387, 2.965], [1.995, 9.804, 0.886], [7.962, 5.645, 4.91], [0.0, 7.045, 6.855], [2.013, 8.402, 6.849], [2.099, 9.897, 5.002], [4.029, 11.293, 0.989], [3.996, 1.512, 3.041], [5.98, 2.893, 2.96], [5.979, 4.251, 0.97], [4.028, 11.299, 4.903], [4.11, 1.441, 6.774], [5.977, 2.891, 6.857], [5.992, 4.271, 4.92], [4.023, 5.642, 0.977], [4.107, 6.956, 2.945], [5.979, 8.391, 2.962], [5.993, 9.692, 0.991], [4.025, 5.643, 4.91], [3.994, 7.023, 6.867], [5.978, 8.391, 6.851], [5.893, 9.786, 4.895], [7.956, 11.292, 8.844], [0.004, 1.604, 10.798], [2.015, 2.905, 10.811], [2.006, 4.36, 8.927], [7.96, 11.289, 12.751], [7.885, 1.532, 14.723], [2.021, 2.892, 14.708], [2.0, 4.381, 12.663], [7.959, 5.646, 8.829], [7.882, 6.979, 10.807], [2.013, 8.387, 10.817], [1.995, 9.804, 8.737], [7.962, 5.645, 12.761], [0.0, 7.045, 14.707], [2.013, 8.402, 14.7], [2.099, 9.897, 12.854], [4.029, 11.293, 8.841], [3.996, 1.512, 10.893], [5.98, 2.893, 10.812], [5.979, 4.251, 8.822], [4.028, 11.299, 12.754], [4.11, 1.441, 14.625], [5.977, 2.891, 14.708], [5.992, 4.271, 12.772], [4.023, 5.642, 8.829], [4.107, 6.956, 10.797], [5.979, 8.391, 10.813], [5.993, 9.692, 8.843], [4.025, 5.643, 12.762], [3.994, 7.023, 14.719], [5.978, 8.391, 14.703], [5.893, 9.786, 12.746], [0.0, 0.0, 16.701], [0.0, 1.413, 18.697], [1.998, 2.826, 18.697], [1.998, 4.238, 16.701], [0.0, 0.0, 20.692], [0.0, 1.413, 22.688], [1.998, 2.826, 22.688], [1.998, 4.238, 20.692], [0.0, 0.0, 24.684], [0.0, 1.413, 26.679], [1.998, 2.826, 26.679], [1.998, 4.238, 24.684], [0.0, 0.0, 28.675], [0.0, 1.413, 30.671], [1.998, 2.826, 30.671], [1.998, 4.238, 28.675], [0.0, 5.651, 16.701], [0.0, 7.064, 18.697], [1.998, 8.476, 18.697], [1.998, 9.889, 16.701], [0.0, 5.651, 20.692], [0.0, 7.064, 22.688], [1.998, 8.476, 22.688], [1.998, 9.889, 20.692], [0.0, 5.651, 24.684], [0.0, 7.064, 26.679], [1.998, 8.476, 26.679], [1.998, 9.889, 24.684], [0.0, 5.651, 28.675], [0.0, 7.064, 30.671], [1.998, 8.476, 30.671], [1.998, 9.889, 28.675], [3.996, 0.0, 16.701], [3.996, 1.413, 18.697], [5.994, 2.826, 18.697], [5.994, 4.238, 16.701], [3.996, 0.0, 20.692], [3.996, 1.413, 22.688], [5.994, 2.826, 22.688], [5.994, 4.238, 20.692], [3.996, 0.0, 24.684], [3.996, 1.413, 26.679], [5.994, 2.826, 26.679], [5.994, 4.238, 24.684], [3.996, 0.0, 28.675], [3.996, 1.413, 30.671], [5.994, 2.826, 30.671], [5.994, 4.238, 28.675], [3.996, 5.651, 16.701], [3.996, 7.064, 18.697], [5.994, 8.476, 18.697], [5.994, 9.889, 16.701], [3.996, 5.651, 20.692], [3.996, 7.064, 22.688], [5.994, 8.476, 22.688], [5.994, 9.889, 20.692], [3.996, 5.651, 24.684], [3.996, 7.064, 26.679], [5.994, 8.476, 26.679], [5.994, 9.889, 24.684], [3.996, 5.651, 28.675], [3.996, 7.064, 30.671], [5.994, 8.476, 30.671], [5.994, 9.889, 28.675]]}, "superlattice_after_relaxing": {"cell_A": [[7.992, 0.0, 0.0], [0.0, 11.302, 0.0], [0.0, 0.0, 31.668]], "symbols": ["In", "P", "Al", "P", "In", "P", "In", "P", "Al", "P", "In", "P", "Al", "P", "Al", "P", "In", "P", "Al", "P", "Al", "P", "Al", "P", "Al", "P", "Al", "P", "Al", "P", "Al", "P", "In", "P", "Al", "P", "In", "P", "In", "P", "Al", "P", "In", "P", "Al", "P", "Al", "P", "In", "P", "Al", "P", "Al", "P", "Al", "P", "Al", "P", "Al", "P", "Al", "P", "Al", "P", "Zn", "Se", "Zn", "Se", "Zn", "Se", "Zn", "Se", "Zn", "Se", "Zn", "Se", "Zn", "Se", "Zn", "Se", "Zn", "Se", "Zn", "Se", "Zn", "Se", "Zn", "Se", "Zn", "Se", "Zn", "Se", "Zn", "Se", "Zn", "Se", "Zn", "Se", "Zn", "Se", "Zn", "Se", "Zn", "Se", "Zn", "Se", "Zn", "Se", "Zn", "Se", "Zn", "Se", "Zn", "Se", "Zn", "Se", "Zn", "Se", "Zn", "Se", "Zn", "Se", "Zn", "Se", "Zn", "Se", "Zn", "Se"], "positions_A": [[7.974, 11.304, 1.047], [0.002, 1.648, 2.957], [2.015, 2.94, 2.958], [2.003, 4.289, 1.006], [7.959, 11.311, 4.906], [7.884, 1.556, 6.882], [2.021, 2.916, 6.857], [2.0, 4.415, 4.815], [7.974, 5.573, 1.079], [7.889, 7.01, 2.971], [2.014, 8.423, 2.972], [1.996, 9.844, 0.901], [7.964, 5.681, 4.928], [0.003, 7.08, 6.868], [2.015, 8.436, 6.868], [2.101, 9.925, 5.02], [4.01, 11.298, 1.093], [3.996, 1.561, 3.086], [5.979, 2.931, 2.996], [5.987, 4.253, 1.017], [4.03, 11.324, 4.932], [4.114, 1.47, 6.796], [5.98, 2.921, 6.876], [5.994, 4.309, 4.95], [4.012, 5.573, 1.051], [4.101, 6.98, 2.948], [5.978, 8.423, 2.97], [5.994, 9.766, 1.039], [4.025, 5.678, 4.923], [3.995, 7.056, 6.877], [5.979, 8.42, 6.865], [5.891, 9.807, 4.911], [7.959, 11.325, 8.869], [0.006, 1.645, 10.823], [2.015, 2.949, 10.818], [2.008, 4.39, 8.927], [7.956, 11.341, 12.791], [7.885, 1.472, 14.853], [2.019, 2.793, 14.642], [2.001, 4.404, 12.692], [7.963, 5.675, 8.829], [7.883, 6.997, 10.804], [2.014, 8.407, 10.837], [1.998, 9.833, 8.76], [7.963, 5.679, 12.767], [0.003, 7.138, 14.646], [2.019, 8.438, 14.653], [2.099, 9.959, 12.85], [4.029, 11.325, 8.867], [3.997, 1.56, 10.908], [5.983, 2.934, 10.823], [5.982, 4.283, 8.834], [4.032, 11.346, 12.766], [4.117, 1.384, 14.707], [5.985, 2.825, 14.678], [5.997, 4.286, 12.801], [4.024, 5.67, 8.831], [4.11, 6.974, 10.8], [5.981, 8.412, 10.805], [5.994, 9.725, 8.848], [4.03, 5.673, 12.775], [3.996, 7.101, 14.676], [5.977, 8.424, 14.612], [5.894, 9.844, 12.706], [-0.022, 0.013, 16.639], [0.002, 1.363, 18.695], [1.997, 2.788, 18.703], [2.0, 4.326, 16.789], [0.0, -0.033, 20.693], [-0.002, 1.385, 22.68], [1.998, 2.794, 22.69], [1.998, 4.202, 20.695], [-0.005, -0.04, 24.663], [-0.004, 1.366, 26.658], [1.996, 2.779, 26.679], [1.996, 4.206, 24.686], [-0.005, -0.056, 28.645], [-0.005, 1.49, 30.545], [1.995, 2.938, 30.765], [1.997, 4.212, 28.657], [-0.01, 5.761, 16.545], [-0.005, 7.023, 18.669], [1.995, 8.43, 18.683], [1.999, 9.848, 16.664], [-0.002, 5.612, 20.667], [-0.003, 7.024, 22.67], [1.997, 8.436, 22.666], [1.998, 9.856, 20.67], [-0.004, 5.621, 24.68], [-0.003, 7.039, 26.679], [1.996, 8.451, 26.662], [1.996, 9.853, 24.659], [-0.003, 5.606, 28.661], [-0.004, 6.972, 30.718], [1.993, 8.459, 30.728], [1.995, 9.828, 28.677], [4.02, 0.017, 16.579], [3.994, 1.361, 18.65], [5.994, 2.78, 18.661], [5.986, 4.249, 16.667], [3.994, -0.027, 20.664], [3.995, 1.38, 22.667], [5.991, 2.796, 22.669], [5.992, 4.197, 20.659], [3.996, -0.038, 24.661], [3.994, 1.362, 26.666], [5.989, 2.782, 26.672], [5.991, 4.202, 24.673], [3.994, -0.051, 28.667], [3.998, 1.485, 30.583], [5.994, 2.935, 30.759], [5.99, 4.214, 28.653], [4.004, 5.756, 16.582], [4.0, 7.033, 18.687], [5.997, 8.428, 18.693], [5.994, 9.804, 16.649], [3.997, 5.613, 20.675], [3.996, 7.024, 22.676], [5.992, 8.44, 22.673], [5.993, 9.86, 20.674], [3.996, 5.62, 24.682], [3.993, 7.041, 26.677], [5.991, 8.45, 26.69], [5.991, 9.848, 24.676], [3.994, 5.609, 28.657], [3.997, 6.983, 30.704], [5.995, 8.467, 30.788], [5.99, 9.823, 28.719]]}, "run_times": ["r²SCAN+rVV10 relaxation of a strained layer in VASP, 2 runs (4 to 32 atoms): 47 to 1,555 s each on 16 vCPUs (AMD EPYC).", "r²SCAN and HSE06 levels of a strained layer in VASP, 2 runs (4 to 32 atoms): 163 to 573 s each on 16 vCPUs (AMD EPYC, Intel Xeon).", "r²SCAN levels of a strained layer, without and with spin–orbit coupling, in VASP, 2 runs (4 to 32 atoms): 51 to 402 s each on 16 vCPUs (AMD EPYC).", "r²SCAN relaxation of the superlattice in VASP, 3 runs (128 atoms): 4,211 to 5,893 s each on 60 vCPUs (AMD EPYC)."]}